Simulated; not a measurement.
{"material": "amorphous Ge₄₂Se₃₀S₂₈", "nominal_atomic_percent": {"Ge": 42.0, "S": 28.0, "Se": 30.0}, "how_its_cells_were_made": "A learned potential (a NEP) cooled 6 melts of about 100 atoms (starting temperature 1200 K) at 0.7 K/ps, under 0.3 GPa, and another, PET-MAD, annealed them. VASP, in r²SCAN+rVV10 without spin, then relaxed each glass's atoms and volume at 0 K. The melts were cooled under a load, which was chosen to bring six trial glasses near their measured densities. So fast a quench leaves more disorder than a real glass has, and the composition may really crystallise or unmix.", "cell": "Number 4 of 6. One cell's values scatter about the glass's.", "atoms_in_the_cell": {"Ge": 42, "S": 28, "Se": 30}, "structure": {"method": "A learned potential's quench, last relaxed in r²SCAN+rVV10 by our DFT code.", "cubic_cell_side_angstrom": 13.856, "positions_angstrom": {"Ge": [[4.65, 0.24, 7.95], [6.64, 7.52, 7.85], [6.76, 10.29, 4.56], [5.53, 0.37, 5.48], [2.37, 4.18, 1.1], [8.15, 6.44, 2.11], [7.47, 9.98, 1.19], [0.23, 9.13, 9.27], [12.61, 3.85, 5.77], [11.09, 7.46, 0.01], [11.02, 5.15, 7.46], [6.26, 5.07, 13.45], [2.95, 9.31, 11.34], [8.78, 1.68, 4.5], [4.56, 11.84, 2.68], [3.37, 3.92, 11.36], [3.86, 3.6, 3.1], [2.0, 10.99, 0.25], [13.15, 9.83, 2.14], [7.75, 1.96, 13.61], [0.78, 6.2, 3.45], [7.74, 5.52, 5.51], [9.91, 13.62, 0.53], [3.27, 5.31, 6.54], [2.44, 2.11, 6.05], [12.95, 12.96, 12.56], [11.48, 11.94, 1.96], [5.19, 2.25, 9.51], [11.25, 1.99, 11.14], [2.39, 11.63, 10.8], [4.11, 10.26, 8.21], [11.86, 11.47, 5.64], [8.71, 8.47, 11.63], [13.41, 0.63, 3.82], [7.73, 2.13, 9.79], [6.57, 13.19, 2.0], [11.6, 6.64, 10.49], [0.17, 9.33, 5.53], [9.37, 13.56, 7.72], [0.29, 2.74, 12.3], [6.22, 10.28, 11.58], [9.38, 3.19, 8.12]], "S": [[9.51, 1.96, 1.13], [8.19, 10.13, 10.3], [4.83, 12.0, 4.92], [10.69, 1.45, 7.43], [0.59, 5.57, 1.32], [8.64, 2.88, 11.77], [1.71, 2.27, 0.1], [11.06, 12.88, 4.11], [5.88, 2.84, 0.38], [1.23, 4.25, 10.93], [4.74, 8.83, 10.09], [11.8, 9.26, 5.26], [6.01, 6.09, 1.74], [0.07, 9.96, 13.83], [12.62, 6.64, 12.47], [11.98, 7.85, 1.97], [4.05, 1.81, 11.43], [1.32, 7.92, 10.79], [2.23, 12.74, 12.72], [2.82, 5.48, 4.11], [10.23, 9.33, 13.03], [4.34, 3.24, 6.25], [12.37, 4.9, 9.35], [8.08, 11.82, 2.84], [10.67, 13.67, 12.2], [8.83, 4.95, 3.67], [12.1, 3.17, 12.97], [2.44, 0.36, 7.42]], "Se": [[0.88, 3.62, 6.98], [7.34, 13.41, 13.51], [12.77, 6.11, 4.85], [5.22, 9.56, 2.55], [0.4, 11.52, 9.53], [8.09, 13.6, 9.69], [9.56, 5.66, 0.35], [12.23, 2.72, 3.67], [8.66, 8.6, 2.89], [8.85, 7.18, 6.71], [3.61, 9.28, 13.62], [1.35, 8.6, 3.54], [10.64, 11.55, 7.68], [6.47, 1.37, 3.22], [6.72, 8.11, 12.79], [5.6, 6.54, 5.66], [4.44, 12.4, 9.81], [1.18, 8.15, 7.3], [9.25, 6.42, 10.57], [7.59, 3.23, 6.37], [6.36, 9.96, 7.29], [7.98, 13.45, 5.77], [4.74, 4.65, 9.57], [13.05, 13.76, 1.34], [2.25, 12.15, 2.3], [2.28, 1.64, 3.74], [11.76, 8.72, 9.33], [13.79, 0.86, 10.9], [3.7, 5.43, 13.21], [0.38, 11.67, 5.74]]}}, "density": {"method": "The volume that VASP's r²SCAN+rVV10 gave after the learned potential's quench.", "known_error": "It was about 4% under the measured density in 32 chalcogenide glasses and films.", "g_per_cm3": 3.94}, "thermal_conductivity": {"method": "Calculated by the harmonic theory of Allen and Feldman, in r²SCAN+rVV10 without spin, by our plane-wave PAW DFT code. That relaxed the cell's atoms again at its volume, to 0.003 eV/Å, and found its force constants by perturbation theory, at 300 eV and Γ. They were interpolated to 4×4×4 wavevectors, with the long-ranged forces of the Born charges. A mode's diffusivity sums its couplings to the others by the heat flux, and we gave that sum's delta function a Gaussian's standard deviation of 0.49 meV, which is four spacings of the lower half of the modes. The modes have Bose–Einstein statistics, and the structure is frozen at every temperature. Anharmonicity, the long free paths of sound waves, any electrons' heat and a film's interfaces are left out.", "known_error": "It usually reads low, and it failed its check on changes. For about 35 chalcogenide glasses and films at room temperature, it gave a median of about 0.75 of the measured value, and 0.6 to 1.15 for eight in ten. Most bulk selenides read about 0.7, as did Ge₂Sb₂Te₅, the best-measured film, while one laboratory's films and two Te-rich glasses mostly read high. It followed the changes among bulk Ge–Ga–Se glasses, but among like tellurides it did worse than assuming none. Other temperatures are unchecked, and many such glasses soften or crystallise below 600 K.", "at_300_k_w_per_m_k": 0.206, "along_x_y_and_z_at_300_k_w_per_m_k": [0.213, 0.176, 0.229], "by_temperature_w_per_m_k": {"100 K": 0.178, "150 K": 0.193, "200 K": 0.2, "250 K": 0.204, "300 K": 0.206, "400 K": 0.208, "500 K": 0.21, "600 K": 0.21}}, "dielectric_response": {"method": "Perturbation theory in r²SCAN+rVV10 by our DFT code, on one shifted k-point, with the ions' part from the harmonic modes at Γ. One soft mode can dominate that part in a cell.", "known_error": "These weren't checked against measurements, and defect levels in a quenched cell's gap can inflate them. In 99 chalcogenide cells the electronic constant was a median 6% above that of a method in VASP, and the static one 9%.", "electronic_dielectric_constant": 8.13, "static_dielectric_constant": 19.5, "mean_born_charges_e": {"Ge": 2.37, "S": -1.73, "Se": -1.7}}, "run_times": ["r²SCAN+rVV10 relaxation, perturbation theory with a field and Allen–Feldman sums in our DFT code (100 atoms): 738 s on 16 vCPUs (AMD EPYC)."]}